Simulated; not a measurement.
{"formula": "MoSe2", "space_group": "P6_3/mmc", "property": "the electronic and static permittivities, Born charges and optical vibrations at Γ", "method": {"name": "the dielectric response, starting from the crystal as relaxed in RPBE", "program": "our DFT code", "run_in": "RPBE", "as_run": ["Our DFT code calculated the response to a field and the vibrations at Γ by perturbation theory in RPBE, for the relaxed crystal. The k-mesh may be coarse for the vibrations. It wasn't refined further, since a small error in their forces would change the static permittivity by under 4%."], "by_quantity": ["birefringence: RPBE, of the electrons alone, at long wavelengths; in size", "refractive index: RPBE, of the electrons alone, at long wavelengths"], "in_general": "Perturbation theory gives the electronic permittivity and, except in most magnets, the Born charges. Where it can't take the ground state's functional, another stands in. Harmonic vibrations give the ions' part. Against measurements, r²SCAN's electronic permittivity was typically 5% off (HSE06's 2%), at worst 31% high or 66% low, and the top frequency 3%. Across 120 crystals, r²SCAN's static permittivity was typically 4% off below 20, and 21% above. Our DFT code gives the electrons' response and force constants. A repeat uses VASP. Our own scripts take slopes where runs give only forces or Berry phases, impose symmetry and sum rules, find the modes, and apply Gonze and Lee's formulas.", "caveats": ["In our tests r²SCAN's ε∞ was 7% above measurement in GaAs, but 29% in Cu₂O, whose band edge has d states."]}, "notes": ["Our DFT code calculated the response to a field and the vibrations at Γ by perturbation theory in RPBE, for the relaxed crystal. The k-mesh may be coarse for the vibrations. It wasn't refined further, since a small error in their forces would change the static permittivity by under 4%."], "caution": "Some of these results are doubtful; see the notes after them.", "values": {"electronic_permittivity": 9.42, "static_permittivity": 9.7, "refractive_index": 3.069, "birefringence": 1.906, "lowest_optical_vibration_at_Γ_in_cm⁻¹": 0, "highest_vibration_at_Γ_without_the_longitudinal_shift_in_cm⁻¹": 338, "highest_vibration_at_Γ_with_the_longitudinal_shift_in_cm⁻¹": 338}, "structure": {"cell": {"a": 3.349, "c": 17.489}, "sites": [["Mo", "2c", "1/3", "2/3", 0.25], ["Se", "4f", "1/3", "2/3", 0.6545]], "relaxed_in": "RPBE", "starting_structure": "a calculated one from the Materials Project"}, "notes_on_the_results": {"notes": ["Electronic permittivity ε∞, with the ions held: 12.74 in the plane of a and b and 2.77 along c, with a mean of 9.42. Well below the gap and above the vibrations, the mean gives a refractive index of 3.069, and the birefringence is 1.906, with the lower index for a field along c. In RPBE, whose gaps are usually too narrow, the least direct gap is only 1.37 eV, so the index and the figures that follow from it may be too large. In our tests r²SCAN's ε∞ was 7% above measurement in GaAs, but 29% in Cu₂O, whose band edge has d states.", "Born charges in e, as means over directions: Mo −1.23 (principal values −1.71, −1.71 and −0.27), Se +0.62 (principal values +0.14, +0.85 and +0.85).", "Static permittivity, with the ions free and the cell held: 13.1 in the plane of a and b and 2.78 along c, with a mean of 9.68. Of the 0.26 that the ions add to the mean, 0.26 comes from the vibration at 272 cm⁻¹ (kinetic energy 62% Mo and 38% Se). No mean frequency of the polar vibrations is given, since the lowest vibration came out imaginary.", "Optical vibrations at Γ, without the longitudinal shift, in cm⁻¹: 0 (×2), 6, 159 (×2), 159 (×2), 232, 232, 272* (×2), 272 (×2), 337*, 338. Those marked * are infrared-active. The lowest one's kinetic energy is 62% Se and 38% Mo, and the highest one's 62% Mo and 38% Se. With the field that a long polar wave brings, the highest frequency in any direction is 338 cm⁻¹.", "The lowest frequency is too near zero to tell whether the crystal would distort, since for such a vibration a real one under 20 cm⁻¹ can't be told from an imaginary one."], "on_the_method": {"caveats": ["In RPBE, whose gaps are usually too narrow, the least direct gap is only 1.37 eV, so the index and the figures that follow from it may be too large.", "No mean frequency of the polar vibrations is given, since the lowest vibration came out imaginary.", "The lowest frequency is too near zero to tell whether the crystal would distort, since for such a vibration a real one under 20 cm⁻¹ can't be told from an imaginary one.", "Its layers, chains or molecules are all but unbound in this functional, so its volume probably depends on where the relaxation stopped."]}}, "run_times": {"this_calculation": ["Our DFT code, RPBE DFPT Γ-point phonons, permittivity and Born charges with their ground state (6 atoms, 162 k-points, 200-point k-mesh for the field's response in a reduced basis): 2.6 min on 4 vCPUs (AMD EPYC)."]}}